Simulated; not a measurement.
{"formula": "CoNi", "space_group": "R-3m", "property": "magnetic ground state among collinear orders", "method": {"name": "r²SCAN", "program": "dft", "known_error": "On metals of V to Ni other than oxides and halides in our tests, it told rightly whether a magnet has a net moment or is an antiferromagnet in 82 of 96, made strong magnets' net moments 14% too large on average, and gave moments to 13 of 22 that have no magnetic order. Its competing phases and elements may have used any of our builds. Put on one zero, their energies agreed within 0.13 meV per atom in nine of ten, but about one magnetic run in fifty ended in another state."}, "notes": ["The moments are spins alone, and a site's is that within a sphere whose radius is about 0.4 of its atom's shortest bond.", "Moments that are too large can reverse the polarisation's sign, as they do in iron.", "r²SCAN puts the magnetic metals Cr, Fe and Co too low in energy beside many of their compounds, so one that has been made can seem unstable, most of all where that element is among its competing phases.", "In our tests r²SCAN made most magnetic metals' net moments too large, a few by over half. A weak moment can be several times too large, and even a large one may not be real."], "caution": "Some of these results are doubtful; see the notes after them.", "structure": {"cell": {"a": 2.452, "c": 12.21}, "sites": [["Co", "3a", 0, 0, 0], ["Ni", "3b", 0, 0, 0.5]], "relaxed_in": "r²SCAN", "starting_structure": "a calculated one from the Materials Project"}, "values": {"magnetic_order": "ferromagnetic", "kind_of_order_is_decided_in_this_method": true, "net_moment_μB_per_formula_unit": 2.54, "magnetisation_T": 1.39, "site_moments_μB": {"Co": 1.96, "Ni": 0.77}, "spin_polarisation_at_fermi_level_percent": -73, "list_of_orders": [{"order": "parallel spins", "energy_meV_per_magnetic_atom": 0}, {"order": "spins opposed in none of the Co–Co pairs at 2.45 Å and half of the Co–Ni pairs at 2.48 Å (0.5 μB on Ni)", "energy_meV_per_magnetic_atom": 99}, {"order": "spins opposed in 1/3 of the Co–Co pairs at 2.45 Å and 1/6 of the Co–Ni pairs at 2.48 Å (0.6 μB on Ni)", "energy_meV_per_magnetic_atom": 126}]}, "measured": ["Measured on NiCo (Fm-3m): ordered moment 1.8 μB (for Co, neutron diffraction).", "Measured on CoNi (alloy, Fm-3m): ordered moment 0.65 μB (for Ni, neutron diffuse scattering).", "Measured on NiCo (Fm-3m): ordered moment 0.6 μB (for Ni, neutron diffraction).", "Measured on CoNi (alloy, Fm-3m): ordered moment 1.8 μB (for Co, neutron diffuse scattering).", "Measured on CoNi (alloy, Fm-3m): saturation moment per atom 1.235 μB (magnetic induction).", "Measured on Co0.5Ni0.5 (alloy, fcc, Fm-3m): saturation moment per atom 1.173 μB (298 K).", "Measured on Co0.5Ni0.5 (alloy, Fm-3m): saturation moment per atom 1.14 μB."], "ground_state": {"method": "r²SCAN", "program": "dft", "energy_above_hull_meV_per_atom": 40}, "notes_on_the_results": {"notes": ["By their coarse meshes of k-points, the list's energies can be several meV off.", "The polarisation is averaged over about 0.1 eV, and is negative since it favours the minority spin.", "The crystal lies 40 meV per atom above another structure of this formula, one from our own calculations in space group Pmma.", "This is the lowest state found from 11 collinear starts. The list's distances and energies, per Co or Ni atom, are from rougher runs with fewer k-points, on the structure relaxed from parallel spins. With the two compared states relaxed and with the full k-points, the best other state lies 95 meV per Co or Ni atom higher. The list leaves out further states, from +153 up."]}}